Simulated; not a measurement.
{"formula": "C13H12Br2N2Zn", "space_group": "P-1", "property": "orbital make-up of the electronic states", "method": {"name": "r²SCAN+rVV10, with Löwdin's projections of the states", "program": "our DFT code", "known_error": "In our tests on 61 crystals, our DFT code and VASP agreed within 0.05 eV on a centre and 1 point on a share nine times in ten, but another choice of orbitals often changes a share by 10 to 60% of itself, and typically moves a centre by 0.1 eV, or by 0.3 for an early metal's d and 0.7 for a metal's p."}, "notes": ["Our DFT code projects the states on free atoms' orbitals, made orthogonal by Löwdin's method, and our own script averages over energy, so counts and shares are approximate.", "A shell's centre is the mean energy of the middle 80% of its filled states, over all its element's atoms, and its marks are the means around their 10% and 90% points. Its count includes its share of the bonds, so a formally empty shell has one too.", "What a shell has below the lowest energy that is counted, as in the 2s bands of N, O and F, is left out, so its count can be short.", "In our tests against measurement (in arXiv:1505.05245 and arXiv:2007.11150), r²SCAN put the d states of Zn and Cd 1.6 to 3.2 eV too high.", "Energies are from the valence-band top, and states are counted down to −12 eV, or −17 for Zn 3d. A shell may have gaps between its marks, so its centre is a mean and needn't be a level. Weight in a distant band can pull a mark far out, and the centre too.", "The shares of the highest filled and the lowest empty state are means over any states that are degenerate with them. Those within 0.3 eV can differ, since a flatter band nearby can outweigh that state.", "The rest of the states lies in shells that aren't named, such as most elements' outer s, or in no orbital, as between the atoms. Most metals' empty p shells aren't projected on, so their neighbours' counts and shares take in part of that weight.", "These states are calculated without spin–orbit coupling, which would split Br 4p."], "caution": "The crystal's structure or ground state is in some doubt; see the notes after the results.", "structure": {"cell": {"a": 7.184, "b": 7.645, "c": 13.947, "alpha": 83.8, "beta": 88.67, "gamma": 63.84}, "sites": [["N", "2i", 0.1788, 0.1059, 0.3966], ["N", "2i", 0.2413, 0.0677, 0.2072], ["H", "2i", 0.04, 0.2746, 0.5072], ["H", "2i", 0.0861, 0.4696, 0.1055], ["H", "2i", 0.2314, 1.0077, 0.6368], ["H", "2i", 0.2589, 0.7237, 0.9553], ["H", "2i", 0.2464, 0.7615, 0.1301], ["H", "2i", 0.2541, -0.0125, 0.8365], ["H", "2i", 0.2451, 0.2886, 0.8908], ["H", "2i", 0.2478, 0.4734, 0.0095], ["H", "2i", 0.3574, 0.3525, 0.1241], ["H", "2i", 0.4395, 0.7723, 0.245], ["H", "2i", 0.4545, 0.3614, 0.5854], ["H", "2i", 0.4943, 0.6842, 0.5914], ["Zn", "2i", 0.0536, 0.3084, 0.2783], ["C", "2i", 0.1516, 0.1312, 0.4897], ["C", "2i", 0.2566, 0.8538, 0.9801], ["C", "2i", 0.2524, 0.8742, 0.0775], ["C", "2i", 0.2528, 0.0035, 0.9129], ["C", "2i", 0.2445, 0.046, 0.1081], ["C", "2i", 0.2383, 0.1993, 0.0409], ["C", "2i", 0.2445, 0.1734, 0.9434], ["C", "2i", 0.2329, 0.3823, 0.072], ["C", "2i", 0.2607, 0.9818, 0.5619], ["C", "2i", 0.3174, 0.9313, 0.3708], ["C", "2i", 0.3391, 0.9152, 0.268], ["C", "2i", 0.4051, 0.8016, 0.5361], ["C", "2i", 0.4341, 0.7755, 0.439], ["Br", "2i", 0.1094, 0.5793, 0.3105], ["Br", "2i", 0.2922, 0.6072, 0.765]], "relaxed_in": "r²SCAN+rVV10", "starting_structure": "a measured one from the Crystallography Open Database"}, "values": {"filled_shells": {"N 2p": {"electrons_per_atom": 3.6, "centre_eV": -5.23, "lower_mark_eV": -10.0, "upper_mark_eV": -2.0}, "H 1s": {"electrons_per_atom": 0.7, "centre_eV": -5.66, "lower_mark_eV": -9.6, "upper_mark_eV": -3.0}, "Zn 3d": {"electrons_per_atom": 10.0, "centre_eV": -5.67, "lower_mark_eV": -6.3, "upper_mark_eV": -4.5}, "C 2p": {"electrons_per_atom": 2.8, "centre_eV": -4.98, "lower_mark_eV": -9.3, "upper_mark_eV": -1.3}, "Br 4p": {"electrons_per_atom": 5.7, "centre_eV": -1.37, "lower_mark_eV": -3.2, "upper_mark_eV": -0.8}}, "shares_within_0.3_eV_of_the_valence_band_top_percent": {"C 2p": 88, "N 2p": 5, "Br 4p": 3, "H 1s": 1, "the rest": 2}, "shares_within_0.3_eV_of_the_conduction_band_bottom_percent": {"C 2p": 63, "N 2p": 31, "Br 4p": 1, "H 1s": 1, "the rest": 3}, "shares_of_the_highest_filled_state_percent": {"C 2p": 89, "N 2p": 6, "Br 4p": 3, "H 1s": 1, "the rest": 1}, "shares_of_the_lowest_empty_state_percent": {"C 2p": 67, "N 2p": 28, "Br 4p": 1, "the rest": 4}}, "ground_state": {"method": "r²SCAN+rVV10", "program": "our DFT code", "energy_above_hull_meV_per_atom": 185, "magnetic_order": "none"}, "notes_on_the_results": {"notes": ["The remaining notes are on the crystal's structure and ground state.", "In our tests on crystals of molecules, so narrow a gap in r²SCAN+rVV10 was typically 25 to 40% narrower than HSE06's, which may itself be too narrow."]}, "run_times": {"this_property": ["Our DFT code, r²SCAN+rVV10 single point with density of states (60 atoms, 48 k-points, 288-point k-mesh for the density of states): 4.0 min on 16 vCPUs (Intel Xeon)."]}}